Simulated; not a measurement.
{"film": "amorphous In–Ga–Zn oxide (In:Ga:Zn = 3:1:1)", "defect": "one H in an oxygen vacancy", "method": "Plane-wave PAW DFT in VASP 6.6.1, with the potentials In_d, Ga_d_GW, Zn, O and H, at 450 eV, in a periodic amorphous cell of about 72 metal atoms, made self-consistent at the one k-point (¼, ¼, ¼). Each run begins with a rough one in PBEsol, which in a charged cell gives a BRMIX warning, as it starts from neutral atoms. Every run is a single point at a structure that r²SCAN relaxed in our DFT code, in a cell that a learned potential had quenched. A defect's structure is a minimum from a search about one site. It needn't be the lowest there, nor its charge the stable one. The cell has one defect for about 100 O, and a uniform background cancels any charge. Its O are matched to the perfect film's by the least movement, which also names any vacant site, and a distance from the defect is from the nearest of that site and its H. r²SCAN and LAK are meta-GGAs, and HSE06 is a screened hybrid. A quadrupole coupling, as NMR sees it, is C_Q = eQV_zz/h, where V_zz is the largest principal value in size of the electric field gradient at the nucleus, with the atoms at rest and no spin. η is that tensor's asymmetry, from 0 to 1, and near 1 the sign of C_Q means little. Q is 2.85783 for ²H, −25.58 for ¹⁷O, 772 for ¹¹⁵In, 107 for ⁷¹Ga and 122 for ⁶⁷Zn, in mb (Pyykkö, Mol. Phys. 116, 1328, 2018), the last good to 8%. The cores are frozen, so their polarisation is left out. The atoms described are any H, any hydroxyl's O, the nearest metal to any H on metal and, where electrons are trapped, the nearby metal or pair of metals whose spheres gain most s electrons in r²SCAN. Beside an H, those must also match the metals that hold the electrons in our DFT code. If that leaves no O or no metal, the most changed one is added, which is that within 4 Å whose 1s level the defect moves most, up or down. In, Ga and Zn count as bonded to O within 2.65, 2.35 and 2.5 Å, and to H within 2.45, 2.2 and 2.25, and H to O within 1.3.", "film's_making": "The film is modelled by 8 cubic, periodic and stoichiometric cells of 168 atoms, with no surface and no hydrogen of their own. A learned potential cooled each from a melt, at 10 K/ps from 1,900 to 700 K, at no pressure. r²SCAN relaxed the cells to zero pressure, though a cube keeps a shear stress of about 1 GPa, and aged them: it put a vacancy (neutral, and +2) or a proton at each O, or a hydride beside each metal atom, relaxed, undid that and relaxed again, and kept any form that was over 0.04 eV lower with no O–O or metal–metal bond. A wider search can still find lower ones. A sputtered or ALD film isn't made so, and its structure may differ.", "known_errors": "Against PySCF's r²SCAN with all electrons in 11 small molecules, the gradients at In, Ga and Zn were on average 10 to 12% too small with the usual potentials, and 2 to 4% with semicore ones, which free the next s and p shells. With either they were about 4% too small at O, and 3% too large at H. In four cells of amorphous InGaZnO₄, semicore potentials raised In's by 10%, Ga's by 9% and Zn's by 4%. No value here is corrected for that. In five defects' cells with the usual potentials, a cutoff of 600 eV or four k-points moved an element's in r²SCAN by under 1% on average. No larger cell was tried, and no second code has repeated a film.", "lab_check": "Against seven measured couplings of Zn, Ga and O in crystalline oxides and hydroxides, r²SCAN's median miss was 20%, which misses our bar of 15%, LAK's 20% and HSE06's 18%. r²SCAN's were 20 to 26% too small at three Ga, 43% at the one Zn, and up to 17% too large at three O. With semicore potentials, which we tried afterwards, its median miss was 18%. We found none at In or H, or in a film.", "series": "Quadrupole couplings: single H atoms in oxygen vacancies in amorphous In–Ga–Zn oxide (In:Ga:Zn = 3:1:1)", "cell": {"name": "cell 3, site 136", "atoms_with_no_defect": "In42 Ga14 Zn14 O98", "side_Å": 13.0, "film's_density_g/cm³": 6.27}, "charge": "+1", "hydrogen_is": "H on metal", "metals_about_the_vacant_site_in_the_perfect_film": "In3Ga", "atoms_within_4_Å_of_the_defect_or_described_below,_by_their_numbers_in_this_cell,_xyz_in_Å": "the vacant site: 0.10 0.34 -0.05; H 167: 0.00 0.00 0.00; Ga 50: 0.80 -0.22 1.45; In 37: -0.47 -1.48 -1.35; O 124: 2.46 -0.11 0.54; In 39: -0.56 2.83 0.11; O 74: -0.96 -0.33 2.44; In 10: 2.40 0.68 -1.36; O 129: 1.53 2.64 -0.22; O 135: -2.37 -1.60 -0.16; O 140: 1.69 -1.29 -1.92; O 86: -2.34 1.69 0.65; O 73: -1.61 0.05 -2.41; O 78: 1.24 1.37 2.42; O 90: -0.21 -3.12 -0.09; In 21: -2.83 -0.27 1.39; O 127: 1.23 -1.81 2.35; O 159: 1.34 1.66 -2.79; O 148: -1.33 2.72 -1.81; Zn 61: 2.64 2.44 1.41; In 12: -3.03 1.46 -1.51; In 25: -0.53 1.41 -3.62; Zn 56: -0.47 1.27 3.61", "nuclei": [{"nucleus": "²H of atom 167", "is": "an H on metal", "neighbours_(and_how_many_O_each_metal_has)": "Ga at 1.67 Å (4 O), In at 2.06 Å (5 O); nearest O at 2.52 and 2.64 Å", "C_Q_MHz": {"r²SCAN": 0.054, "LAK": 0.056, "HSE06": 0.056}, "η": {"r²SCAN": 0.27, "LAK": 0.26, "HSE06": 0.29}}, {"nucleus": "¹⁷O of atom 124", "is": "the most changed O within 4 Å", "neighbours_(and_how_many_O_each_metal_has)": "Ga at 1.86 Å (5 O), Ga at 1.90 Å (4 O), In at 2.05 Å (5 O)", "from_the_defect_Å": 2.48, "in_the_perfect_film": "Ga at 1.83 Å (4 O), Ga at 2.06 Å (5 O), In at 2.07 Å (5 O)", "moved_from_there_Å": 0.41, "in_the_perfect_film_in_r²SCAN": {"C_Q_MHz": 4.72, "η": 0.33}, "C_Q_MHz": {"r²SCAN": 5.35, "LAK": 5.03, "HSE06": 5.52}, "η": {"r²SCAN": 0.2, "LAK": 0.22, "HSE06": 0.18}}, {"nucleus": "⁷¹Ga of atom 50", "is": "the nearest metal to an H on metal", "neighbours": "O at 1.87, 1.90, 1.92 and 2.02 Å; H at 1.67 Å; nearest metal Zn at 2.92 Å", "from_the_defect_Å": 1.68, "in_the_perfect_film": "O at 1.85, 1.87, 1.89, 2.05 and 2.06 Å; nearest metal Zn at 2.90 Å", "moved_from_there_Å": 0.22, "in_the_perfect_film_in_r²SCAN": {"C_Q_MHz": 16.3, "η": 0.86}, "C_Q_MHz": {"r²SCAN": 6.7, "LAK": 6.8, "HSE06": 6.8}, "η": {"r²SCAN": 0.51, "LAK": 0.5, "HSE06": 0.51}}], "other_atoms_within_4_Å": {"columns": "the atom (and its neighbours), its distance from the defect in Å, C_Q in MHz in the perfect film in r²SCAN, the same here in r²SCAN, LAK and HSE06, and η here in r²SCAN", "rows": ["In 37 (5 O and 1 H, was 6 O) 2.06 -85 -142 -142 -150 0.60", "In 39 (4 O, was 5 O) 2.58 128 254 251 267 0.20", "O 74 (In2GaZn) 2.64 1.90 1.23 -1.15 1.40 0.97", "In 10 (5 O) 2.67 -348 -406 -404 -427 0.63", "O 129 (In3Zn) 2.72 2.48 -3.65 -3.54 -3.80 0.89", "O 135 (In4) 2.86 1.91 1.85 1.70 1.96 0.76", "O 140 (In2Ga) 2.86 5.96 6.70 6.20 6.95 0.52", "O 86 (In4) 2.88 2.89 3.47 3.28 3.63 0.78", "O 73 (In3Zn) 2.90 2.18 1.98 1.89 2.13 0.21", "O 78 (InGaZn2) 2.91 -1.95 -1.99 -1.95 -2.06 0.91", "O 90 (In3) 3.13 5.03 4.67 4.24 4.95 0.28", "In 21 (5 O) 3.17 185 229 227 242 0.45", "O 127 (InGa2) 3.21 4.92 4.87 4.52 5.10 0.66", "O 159 (In3, was In4) 3.29 3.82 -4.58 -4.28 -4.82 0.95", "O 148 (In3Zn) 3.29 2.75 -2.73 -2.57 2.88 0.97", "Zn 61 (4 O) 3.60 35.4 32.4 33.1 32.4 0.24", "In 12 (6 O) 3.64 -211 -180 -178 -190 0.31", "In 25 (5 O, was 6 O) 3.78 224 223 222 233 0.71", "Zn 56 (4 O) 3.82 -31.1 -28.5 -28.8 -29.9 0.56"]}, "run_times": ["r²SCAN ground state, with core levels and field gradients, in VASP, 2 runs (168 atoms): 531 to 861 s each on 16 vCPUs (AMD EPYC, Intel Xeon).", "LAK ground state, with core levels and field gradients, in VASP (168 atoms): 864 s on 16 vCPUs (Intel Xeon).", "HSE06 ground state, with core levels and field gradients, in VASP (168 atoms): 2,549 s on 16 vCPUs (Intel Xeon)."]}